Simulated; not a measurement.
{"formula": "Na2Cu4S3", "space_group": "C2/m", "property": "point defect", "of": {"defect": "P on S's site", "site": ["S", "4i", 0.0282, 0, 0.7722]}, "method": {"name": "HSE06 supercell at one k-point, with the atoms held where r²SCAN left them after a search in PBEsol, and corrected for its size", "program": "VASP 6.6.1, with our DFT code for the band gap and the permittivities, our DFT code for the step to the valence-band top, and pydefect 0.10.1 for the correction", "known_error": "Only two deep acceptors' levels were checked, which were 0.06 and 0.13 eV deeper than measured. Any check of this hybrid's levels against measurement, here or in the notes, used r²SCAN's step from the supercell's highest filled level to the valence-band top. None was repeated with the hybrid's own step, which is used here. That step is calculated in our DFT code, and is taken to be the same in VASP."}, "notes": ["Only the nearest neighbours are listed, so longer bonds may be left out.", "The remaining notes are on the crystal's structure and ground state.", "r²SCAN puts Cu's and Ag's filled d levels too high, so such a compound's gap is typically 0.6 to 1.1 eV too narrow, and can close."], "caution": "Some of these results are doubtful; see the notes after them.", "structure": {"cell": {"a": 15.959, "b": 3.798, "c": 10.198, "beta": 107.92}, "sites": [["Na", "4i", 0.1688, 0, 0.3423], ["Na", "4i", 0.3122, 0, 0.1573], ["Cu", "4i", 0.0896, 0, 0.0079], ["Cu", "4i", 0.0863, 0, 0.5869], ["Cu", "4i", 0.475, 0, 0.8676], ["Cu", "4i", 0.4843, 0, 0.6178], ["S", "4i", 0.0282, 0, 0.7722], ["S", "4i", 0.3355, 0, 0.8859], ["S", "4i", 0.3509, 0, 0.4554]], "relaxed_in": "r²SCAN", "starting_structure": "a measured one from the Crystallography Open Database"}, "values": {"host_band_gap_eV": 0.78, "stable_charges": [0, -1], "transition_levels": [{"charges": "0/-1", "above_valence_band_eV": null, "below_conduction_band_eV": null}]}, "ground_state": {"method": "r²SCAN", "program": "our DFT code", "energy_above_hull_meV_per_atom": 19, "magnetic_order": "none"}, "notes_on_the_results": {"notes": ["Charges from +1 to −1 were calculated, in a supercell of 54 atoms whose images lie 9.8 Å apart. There, at one mean-value k-point, away from Γ, VASP relaxed ten defect structures with PBEsol, and then, with r²SCAN, the best at each charge that the defect held. A relaxation stops, often at its first step in the second functional, once it is predicted to gain under 4 meV more in the first or 8 meV in the second, and that gain is counted. One that runs out of steps may have up to 50 meV left. The size correction (after Kumagai and Oba) uses a static permittivity of 10.3 to 16.0 by axis, from our DFT code's perturbation theory with r²SCAN. That functional gives this crystal a direct gap of only 0.13 eV, so the permittivity is a rough one, from a coarse k-mesh that avoids the points of high symmetry. Of three sites it is on the one that is lowest at a charge of −1, by 0.74 and 0.78 eV in PBEsol. Its other charges were started only there, and on another site its levels may differ.", "VASP then ran HSE06 on two of the defect's structures and on the perfect cell, with the atoms held. Those are the states that were stable in r²SCAN or might become so, and the hybrid hasn't tested any other charge. The valence-band top is the perfect cell's highest level, moved by HSE06's own step from its k-point to the true top, and the gap of 0.8 eV is HSE06's by our DFT code. The step from the perfect cell's highest filled level to the valence-band top is 0.18 eV, by two HSE06 runs in our DFT code on r²SCAN's structures: the perfect supercell at its one k-point, and the crystal's own cell on a k-mesh. Having only one k-point shifts that level, usually downwards through the exact exchange, and counting the step from it cancels that error.", "A carrier that is widely spread in r²SCAN isn't shown to be localised in the hybrid. In so small a cell its exchange with itself and the size correction then make its level too deep, so that isn't settled. In our tests such acceptors came out 0.15 to 0.35 eV deeper than measured.", "As the Fermi level rises through the gap, the defect's charge goes from 0 to −1. (0/−1) isn't settled, and came out 0.46 eV above the valence-band top and 0.31 eV below the conduction-band bottom. No positive state was found to be stable in the gap.", "Counting from the valence-band top, the study from r²SCAN's energies, in the same gap, has (0/−1) at 0.20 eV.", "At a charge of −1, it has 6 Cu at 2.25 to 2.32 Å and 3 Na at 2.99 to 3.05 Å, where S had 6 Cu at 2.30 to 2.43 Å and 3 Na at 3.00 to 3.08 Å. At a charge of 0, with one unpaired electron, it has 6 Cu at 2.25 to 2.35 Å and 3 Na at 3.01 to 3.07 Å, where S had 6 Cu at 2.30 to 2.43 Å and 3 Na at 3.00 to 3.08 Å.", "Not every starting structure settled in the search for a distortion that traps a hole at a charge of −1, so a lower state at a charge of 0 may have been missed."]}, "run_times": {"this_property": ["Our DFT code, r²SCAN single point (18 atoms, 36 k-points): 15 s on 4 vCPUs (AMD EPYC).", "Our DFT code, HSE06 single point, 2 runs (18 atoms, 60 k-points): 3.0 to 3.8 min each on 16 vCPUs (AMD EPYC).", "Our DFT code, HSE06 single point with band energies (18 atoms, 60 k-points, bands at 5 k-points): 6.9 min on 16 vCPUs (AMD EPYC).", "Our DFT code, r²SCAN single point with band energies (18 atoms, 60 k-points, bands at 4 k-points): 18 s on 4 vCPUs (AMD EPYC).", "Our DFT code, r²SCAN DFPT permittivity and Born charges with their ground state (18 atoms, 36 k-points): 5.8 min on 16 vCPUs (AMD EPYC).", "Our DFT code, r²SCAN DFPT Γ-point phonons with their ground state (18 atoms, 36 k-points): 30 min on 16 vCPUs (AMD EPYC).", "pydefect, finite-size charge corrections, 10 runs: 2 to 3 s each on 4 vCPUs, summing to 22 s.", "Our DFT code, HSE06 single point of the perfect supercell for the step to the valence-band top (54 atoms, 1 k-point): 26 s on 16 vCPUs (Intel Xeon).", "Our DFT code, HSE06 single point with band edges for the step to the valence-band top (18 atoms, 84 k-points): 53 s on 16 vCPUs (Intel Xeon).", "Its runs, timed or not, include those on the perfect crystal, and the semilocal search for the defect's structures."]}}